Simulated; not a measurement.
{"formula": "Sr5W3O14", "space_group": "Cc", "property": "surface energy and band edges", "of": {"face": "(0 0 1)", "termination": "Sr, with Sr at 0.39 Å and O at 1.22 Å beneath it as cut"}, "method": {"name": "r²SCAN on a slab, with HSE06 for the band edges that are marked so", "program": "dft", "known_error": "In our tests on ten faces, ionisation energies were on average 0.4 eV off in HSE06 and 0.8 in r²SCAN, and up to 1.1 and 1.7 too low (MgO), and seven faces' affinities 0.3 and 0.4 eV off on average, and up to 0.9 and 1.2; the surface energy is untested."}, "notes": ["The band edges are the crystal's own, and leave out the face's states in the gap.", "The cut isn't flat, but goes round some atoms.", "The slab is bare and stoichiometric. A learned potential (PET-OMat) chose its cut and starting positions, from which r²SCAN relaxed it, with its middle held. A reconstruction may have been missed.", "The values leave out spin–orbit coupling.", "The remaining notes are on the crystal's structure and ground state.", "The crystal's structure is within 0.1 Å of space group Aea2.", "The gap in r²SCAN is typically 20 to 30% too narrow, by our tests."], "caution": "Some of these results are doubtful; see the notes after them.", "values": {"surface_energy_J_per_m2": 1.15, "ionisation_energy_eV": 3.5, "electron_affinity_eV": 0.67, "ionisation_energy_hse06_eV": 4.22, "electron_affinity_hse06_eV": 0.38, "filled_surface_states_above_valence_top_eV": 0.31, "tensile_surface_stress_averaged_over_directions_N_per_m": -1.4, "outer_atoms_move_out_from_slab_middle_A": {"Sr": -0.58}}, "structure": {"cell": {"a": 10.821, "b": 10.727, "c": 10.876, "beta": 89.99}, "sites": [["Sr", "4a", 0, 0.0003, 0], ["Sr", "4a", -0.0001, 0.5004, 0.0533], ["Sr", "4a", 0.0041, 0.2516, 0.278], ["Sr", "4a", 0.2417, 0.2637, 0.5362], ["Sr", "4a", 0.241, 0.2364, 0.0174], ["W", "4a", 0.2428, 0.4916, 0.7743], ["W", "4a", 0.2428, 0.0086, 0.779], ["W", "4a", 0.484, 0.25, 0.2766], ["O", "4a", 0.0111, 0.2049, 0.6122], ["O", "4a", 0.011, 0.2952, 0.941], ["O", "4a", 0.1266, 0.1275, 0.8214], ["O", "4a", 0.1267, 0.3724, 0.7321], ["O", "4a", 0.1522, 0.431, 0.4026], ["O", "4a", 0.1528, 0.0682, 0.1505], ["O", "4a", 0.1703, 0.3878, 0.168], ["O", "4a", 0.1709, 0.1121, 0.3854], ["O", "4a", 0.336, 0.39, 0.8854], ["O", "4a", 0.3364, 0.1103, 0.6681], ["O", "4a", 0.3531, 0.4316, 0.6521], ["O", "4a", 0.3535, 0.0695, 0.9011], ["O", "4a", 0.3748, 0.1286, 0.2324], ["O", "4a", 0.3746, 0.3712, 0.3209]], "relaxed_in": "r²SCAN", "starting_structure": "a calculated one from the Materials Project", "slab": {"atoms": 88, "thickness_A": 21.8, "surface_cell": {"a": 7.62, "b": 7.62, "gamma": 89.5}}}, "ground_state": {"method": "r²SCAN", "program": "dft", "energy_above_hull_meV_per_atom": 68, "magnetic_order": "none"}, "notes_on_the_results": {"notes": ["The surface stress isn't converged with thickness: a thinner slab gives -1.6 N/m.", "The cut breaks 27.6 Sr–O (2.43 to 3.16 Å) bonds per nm², besides 3.4 Sr–O (3.23 Å) contacts, for the two new faces together.", "Another cut of this face gives 1.24 J/m²."]}, "run_times": {"this_property": ["The learned potential PET-OMat, first guess at the structure, which DFT may not use (44 atoms): 13 s on 4 vCPUs (Intel Xeon).", "The learned potential PET-OMat, screening and relaxations of candidate slabs, 5 runs: from 4.3 min (at most 128 atoms, 1 face) to 23 min (at most 200 atoms, 7 faces) on 16 vCPUs (AMD EPYC), summing to 51 min.", "r²SCAN single point, 22 runs: from 13 s (44 atoms, 4 k-points, cell with vacuum) to 21 min (132 atoms, 40 k-points, cell with vacuum) on 16 vCPUs, summing to 1.7 h.", "r²SCAN single point (44 atoms, 20 k-points): 71 s on 4 vCPUs (Intel Xeon 6975P-C).", "r²SCAN single point (44 atoms, 440 k-points): 6.2 min on 16 vCPUs (AMD EPYC).", "r²SCAN relaxation in a fixed cell, 6 runs (cell with vacuum): from 49 s (44 atoms, 9 k-points, 8 steps) to 4.9 min (88 atoms, 20 k-points, 6 steps) on 16 vCPUs, summing to 12 min.", "r²SCAN single point with band energies, 4 runs: from 15 s (44 atoms, 16 k-points, bands at 1 k-point) to 3.1 min (88 atoms, 9 k-points, bands at 20 k-points, cell with vacuum) on 16 vCPUs (Intel Xeon), summing to 6.3 min.", "HSE06 single point with band energies (44 atoms, 18 k-points, bands at 1 k-point): 64 s on 32 vCPUs (Intel Xeon).", "HSE06 single point, 2 runs (44 atoms, 4 k-points, cell with vacuum): 53 to 54 s each on 16 vCPUs (Intel Xeon).", "Together these used 49 vCPU-hours.", "These runs were for 7 cuts of its faces together."]}}